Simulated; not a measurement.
{"formula": "CoWO3F2", "space_group": "Cmcm", "property": "refractive index and optical absorption", "method": {"name": "r²SCAN+U by independent particles, moved to HSE06's gap, without excitons, local fields, phonons or spin–orbit coupling", "program": "dft", "known_error": "We have no test on magnets, and in our tests on 54 other crystals with direct gaps over 1.2 eV, it missed the refractive index measured below the gap by 3% on average."}, "notes": ["In a magnet one shift for all transitions is crude, and those within an ion's own shell, which colour many such crystals, are missing. If p, d or f levels of W form a band edge, spin–orbit coupling mixes them, which can brighten a weak or forbidden transition, though not one that parity forbids, and can shrink the spread between polarisations.", "The onsets share the error of HSE06's gap. In our tests on 44 magnetic insulators of 3d metals, HSE06 missed the measured gap, mostly an edge of absorption, by 0.7 eV on average, and was usually too wide.", "The remaining notes are on the crystal's structure and ground state.", "In our tests on oxides, the gap in r²SCAN with a U missed measured ones by 0.5 eV on average, and was about as often too wide as too narrow.", "r²SCAN+U can choose the wrong magnetic order, or give one to a crystal that really has none."], "values": {"refractive_index_at_long_wavelengths": 1.95, "electronic_permittivity": 3.8, "refractive_index_at_589_nm": 2.01, "refractive_index_at_589_nm_by_polarisation": {"along a": 1.99, "along b": 1.97, "along c": 2.05}, "birefringence_at_long_wavelengths": 0.074, "birefringence_at_589_nm": 0.085, "abbe_number": 24, "onset_of_direct_absorption_at_1_per_μm_eV": 4.01, "onset_above_band_gap_eV": 0.05, "onset_of_direct_absorption_at_10_per_μm_eV": 4.62, "direct_absorption_at_589_nm_per_μm": 0, "efficiency_of_an_ideal_solar_cell_0.5_μm_thick_by_direct_absorption_percent": 0.0}, "structure": {"cell": {"a": 3.625, "b": 10.15, "c": 9.647}, "sites": [["Co", "4a", 0, 0, 0], ["W", "4c", 0, 0.2707, 0.25], ["O", "4c", 0, 0.8199, 0.25], ["O", "8f", 0, 0.1605, 0.1105], ["F", "8f", 0, 0.4319, 0.1072]], "relaxed_in": "r²SCAN+U (U = 2.3 eV on Co and 3 eV on W)", "starting_structure": "a calculated one from the Open Quantum Materials Database"}, "ground_state": {"method": "r²SCAN+U", "program": "dft", "energy_above_hull_meV_per_atom": 17, "magnetic_order": "antiferromagnetic"}, "notes_on_the_results": {"notes": ["Every transition is moved up by 0.70 eV, which makes the least direct gap 3.96 eV, as in HSE06. That is also its band gap.", "The transition across r²SCAN+U's least direct gap is weak: its Kane energy 2|p|²/m is 0.22 eV, as a mean over polarisations (0.00 along a, 0.00 along b and 0.66 along c). The first transition at that point whose mean Kane energy is 1 eV or more lies 2.22 eV higher.", "Some polarisation reaches 1 per μm at 3.97 eV, and at 4.23 eV all of them do, a spread of 0.26 eV. By axis, it is first reached at 4.23 eV along a, 4.14 eV along b and 3.97 eV along c.", "Up to 11 eV, the mean ε₂, smoothed by 0.1 eV, has a peak of 5.5 at 6.1 eV.", "The remaining notes are on the crystal's structure and ground state.", "The crystal's relaxation began in space group P2_1/m with 14 atoms in the primitive cell, and ended within 0.03 Å of the higher symmetry of space group Cmcm."]}, "run_times": {"this_property": ["HSE06 single point with band energies (28 atoms, 18 k-points, bands at 8 k-points, spin-polarised): 1.7 min on 16 vCPUs (AMD EPYC).", "r²SCAN+U single point with independent-particle optics (28 atoms, 120 k-points, 245 bands, k·p interpolation between the k-points, spin-polarised): 3.0 min on 16 vCPUs (AMD EPYC).", "r²SCAN+U single point with independent-particle optics (28 atoms, 120 k-points, 1 k-point for the optics, 83 empty bands, spin-polarised): 97 s on 16 vCPUs (AMD EPYC).", "Together these used 1.7 vCPU-hours."]}}